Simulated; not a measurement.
{"formula": "TlCaLaCl6", "space_group": "P-31c", "property": "refractive index and optical absorption", "method": {"name": "r²SCAN with spin–orbit coupling, by independent particles, with the shift that would give HSE06's gap without the coupling, and without excitons, local fields or phonons", "program": "dft", "known_error": "In our tests it missed 15 measured gaps of compounds of Tl, Pb or Bi by 0.4 eV on average, mostly too low, and eight refractive indices were 4% too high."}, "notes": ["Each transition is smeared by 0.1 eV, which limits how well an onset is placed.", "r²SCAN misplaces the f levels of La, so the transitions from or to them are unreliable.", "In our tests on five halides of Tl or Pb, HSE06's gap with the coupling was 0.4 to 1.0 eV narrower than the measured one.", "The remaining notes are on the crystal's structure and ground state.", "Without spin–orbit coupling, the gap in r²SCAN+rVV10 of a halide of Tl or Pb is typically about 10% too narrow.", "With spin–orbit coupling a gap in r²SCAN+rVV10 is usually too narrow, so it needn't be nearer the real one than the gap without."], "values": {"refractive_index_at_long_wavelengths": 1.72, "electronic_permittivity": 2.95, "refractive_index_at_589_nm": 1.75, "refractive_index_at_589_nm_by_polarisation": {"across c": 1.76, "along c": 1.73}, "birefringence_at_long_wavelengths": 0.026, "birefringence_at_589_nm": 0.027, "abbe_number": 36, "onset_of_direct_absorption_at_1_per_μm_eV": 5.57, "onset_above_band_gap_eV": 0.36, "onset_of_direct_absorption_at_10_per_μm_eV": 5.93, "direct_absorption_at_589_nm_per_μm": 0, "efficiency_of_an_ideal_solar_cell_0.5_μm_thick_by_direct_absorption_percent": 0.0}, "structure": {"cell": {"a": 7.274, "c": 12.802}, "sites": [["Tl", "2b", 0, 0, 0], ["Ca", "2c", "1/3", "2/3", 0.25], ["La", "2d", "2/3", "1/3", 0.25], ["Cl", "12i", 0.0069, 0.3742, 0.1307]], "relaxed_in": "r²SCAN+rVV10", "starting_structure": "a calculated one from the Alexandria database"}, "ground_state": {"method": "r²SCAN+rVV10", "program": "dft", "energy_above_hull_meV_per_atom": 84, "magnetic_order": "none"}, "notes_on_the_results": {"notes": ["Every transition is moved up by 1.22 eV, which without the coupling would make the least direct gap 5.46 eV, as in HSE06. The coupling narrows r²SCAN's least direct gap by 0.10 eV, to 4.14 eV, which the shift makes 5.36 eV. It narrows r²SCAN's band gap by 0.10 eV, and the same change turns the 5.31 eV in HSE06 into 5.21 eV.", "The polarisations' onsets lie close together: their spread, from where one reaches 1 per μm to where all do, is 0.08 eV.", "Up to 12 eV, the mean ε₂, smoothed by 0.1 eV, has peaks of 4.7 at 7.7 eV and 3.4 at 10.2 eV.", "Without the coupling, by the same functional and shift, absorption would reach 1 per μm at 5.66 eV, which is 0.35 eV above its band gap of 5.31 eV; the spread between polarisations would be 0.10 eV; the index at 589 nm would be 1.74; the Abbe number would be 37.5; a film's efficiency would be 0.0%.", "HSE06's own gap with the coupling is 5.08 eV, where this spectrum takes 5.21."]}, "run_times": {"this_property": ["r²SCAN single point, 2 runs (18 atoms): 17 s (32 k-points) and 44 s (75 k-points) on 4 vCPUs (Intel Xeon).", "r²SCAN single point with band energies (18 atoms, 32 k-points, bands at 24 k-points): 17 s on 16 vCPUs (Intel Xeon).", "r²SCAN single point with band energies (18 atoms, 32 k-points, bands at 9 k-points): 24 s on 4 vCPUs (Intel Xeon).", "HSE06 single point with band energies (18 atoms, 12 k-points, bands at 3 k-points): 40 s on 16 vCPUs (Intel Xeon).", "r²SCAN+SOC single point with band energies (18 atoms, 32 k-points, with a search for the band edges over many further k-points): 23 s on 16 vCPUs (Intel Xeon).", "r²SCAN+SOC single point with independent-particle optics (18 atoms, 48 k-points, 1,296-point k-mesh for the optics, 422 bands): 17 min on 16 vCPUs (Intel Xeon).", "r²SCAN single point with independent-particle optics (18 atoms, 48 k-points, 1,296-point k-mesh for the optics, 211 bands): 76 s on 16 vCPUs (Intel Xeon).", "r²SCAN single point with independent-particle optics (18 atoms, 48 k-points, 211 bands, k·p interpolation between the k-points): 2.4 min on 4 vCPUs (Intel Xeon).", "Together these used 5.6 vCPU-hours."]}}